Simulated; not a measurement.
{"formula": "Cs2SnAs2Se9", "space_group": "P2_1", "property": "spin–orbit splittings at the band edges", "method": {"name": "r²SCAN with spin–orbit coupling", "program": "dft", "known_error": "In our tests on 11 semiconductors with no atom heavier than tellurium, r²SCAN's split-off energies were typically 5% under the measured ones (in Carrier and Wei, arXiv:cond-mat/0403409), while its gaps are usually too narrow, and its spin splittings have had only one test against measurement (Sakano et al., arXiv:1205.3005)."}, "notes": ["The bands, and so the gap, were made self-consistent with spin–orbit coupling, with no atom moved.", "Coordinates of k are in the reciprocal axes of the conventional cell."], "caution": "The crystal's structure or ground state is in some doubt; see the notes after the results.", "structure": {"cell": {"a": 7.137, "b": 17.52, "c": 7.746, "beta": 116.39}, "sites": [["Cs", "2a", 0.0801, 0, 0.0065], ["Cs", "2a", 0.2993, 0.2326, 0.737], ["Sn", "2a", 0.3272, 0.6289, 0.6211], ["As", "2a", 0.1816, 0.4377, 0.5572], ["As", "2a", 0.373, 0.8478, 0.6673], ["Se", "2a", 0.0402, 0.0429, 0.5002], ["Se", "2a", 0.1932, 0.6912, 0.2654], ["Se", "2a", 0.2014, 0.7513, 0.7494], ["Se", "2a", 0.2652, 0.8224, 0.3267], ["Se", "2a", 0.2676, 0.3033, 0.1698], ["Se", "2a", 0.2787, 0.1772, 0.2792], ["Se", "2a", 0.3779, 0.4403, 0.916], ["Se", "2a", 0.4038, 0.5711, 0.974], ["Se", "2a", 0.4373, 0.5005, 0.4902]], "relaxed_in": "r²SCAN+rVV10", "starting_structure": "a measured one from the Crystallography Open Database"}, "values": {"r²SCAN_gap_without_the_coupling_eV": 0.92, "r²SCAN_gap_with_the_coupling_eV": 0.92, "valence_top_at": "zone-boundary point k = (0.5, 0, −0.5)", "conduction_bottom_at": "Γ", "valence_spin_splitting_meV": 0, "valence_spin_splitting_coefficient_α_eV_Å": "under 0.05", "conduction_spin_splitting_meV": 0, "conduction_spin_splitting_coefficient_α_eV_Å": "under 0.05"}, "measured": ["Measured on Cs2SnAs2Se9 (monoclinic): band gap 1.45 eV."], "ground_state": {"method": "r²SCAN+rVV10", "program": "dft", "energy_above_hull_meV_per_atom": 0, "magnetic_order": "none"}, "notes_on_the_results": {"notes": ["Without the coupling, neither edge is a threefold level that lies clear of the other bands, so no split-off energy is given.", "Spins at the valence edge: the band's two branches lie within 1 meV of each other. Near the zone-boundary point k = (0.5, 0, −0.5) they have no splitting that is linear in k, or one with a coefficient under 0.05 eV Å. The fit gives about 0.048, which is too small to be resolved here.", "Spins at the conduction edge: the band's two branches lie within 1 meV of each other. Near Γ they have no splitting that is linear in k, or one with a coefficient under 0.05 eV Å. The fit gives about 0.047, which is too small to be resolved here.", "The remaining notes are on the crystal's structure and ground state.", "At its size, the gap in r²SCAN+rVV10 is typically 20 to 40% too narrow, by our tests, and can be under half the real one."]}, "run_times": {"this_property": ["r²SCAN single point (28 atoms, 12 k-points): 44 s on 4 vCPUs (Intel Xeon).", "r²SCAN single point (28 atoms, 60 k-points): 40 s on 16 vCPUs (Intel Xeon).", "r²SCAN single point with band energies, 3 runs (28 atoms, 30 k-points): from 21 s (bands at 20 k-points) to 2.7 min (bands at 79 k-points) on 16 vCPUs, summing to 4.1 min.", "r²SCAN+SOC single point with band energies (28 atoms, 20 k-points, with a search for the band edges over many further k-points): 4.2 min on 16 vCPUs (AMD EPYC).", "Together these used 2.4 vCPU-hours."]}}